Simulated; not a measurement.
{"formula": "BaVSi2O7", "space_group": "Cmcm", "property": "magnetic ordering temperature, exchange couplings and magnons", "method": {"name": "r²SCAN+U (U = 1 eV on V) fit to collinear orders' energies, with a classical Monte Carlo", "program": "The DFT code and UppASD 6.0.2", "known_error": "On oxides and fluorides with a U it was mostly too low, and came within a quarter of the measured ordering temperature for 7 of 9 in our first test but only 1 of 11 in a second, where it gave 0.1 to 2 times the measured one, and it was far too high for a ferromagnetic iodide."}, "notes": ["The couplings are from the energies of collinear orders, with the relaxed crystal held. 16 runs were made, in cells of up to 44 atoms. The k-meshes have 18 to 36 points.", "The Curie–Weiss temperature is much rougher than an ordering temperature, and can have the wrong sign where couplings compete.", "A coupling's neighbours are the number of such pairs that an atom of its first site has, on average.", "With the same couplings, quantum spins S would have mean-field and Curie–Weiss temperatures (S + 1)/S times as large as these classical ones.", "With a U the couplings and magnons may still be too strong. Classical spins order too low, which can hide that in the temperature.", "The remaining notes are on the crystal's structure and ground state.", "The crystal's relaxation began in space group Ama2 with 22 atoms in the primitive cell, and ended within 0.03 Å of the higher symmetry of space group Cmcm.", "r²SCAN+U can choose the wrong magnetic order, or give one to a crystal that really has none.", "A U can give moments to a compound with one d electron that really has none, as it does the metal SrVO₃, and VO₂, whose ions really pair."], "caution": "Some of these results are doubtful; see the notes after them.", "structure": {"cell": {"a": 5.357, "b": 15.298, "c": 7.099}, "sites": [["Ba", "4c", 0, 0.2933, 0.25], ["V", "4c", 0, 0.6047, 0.25], ["Si", "8f", 0, 0.1038, 0.5237], ["O", "4a", 0, 0, 0], ["O", "4c", 0, 0.5003, 0.25], ["O", "4c", 0, 0.869, 0.25], ["O", "16h", 0.2498, 0.1472, 0.0624]], "relaxed_in": "r²SCAN+U (U = 1 eV on V)", "starting_structure": "a calculated one from the Materials Project"}, "values": {"neel_temperature_K": null, "mean_field_temperature_K": 6.2, "curie_weiss_temperature_K": -6.0, "model_keeps_the_order": true, "magnon_bandwidth_meV": 3.2, "fastest_magnon_speed_km_per_s": 2.5, "mean_spins_with_what_they_induce_μB": {"V": 1.0}, "chief_couplings": [{"pair": "V–V", "distance_Å": 4.78, "neighbours": 2, "spins": "opposed", "J_meV": -0.02}, {"pair": "V–V", "distance_Å": 5.36, "neighbours": 2, "spins": "opposed", "J_meV": -0.78}, {"pair": "V–V", "distance_Å": 6.29, "neighbours": 4, "spins": "half opposed", "J_meV": 0.0}, {"pair": "V–V", "distance_Å": 7.1, "neighbours": 2, "spins": "parallel", "J_meV": 0.0}, {"pair": "V–V", "distance_Å": 8.1, "neighbours": 4, "spins": "half opposed", "J_meV": 0.01}, {"pair": "V–V", "distance_Å": 8.89, "neighbours": 4, "spins": "opposed", "J_meV": 0.0}]}, "measured": ["Measured on BaVSi2O7 (tetragonal, I4/m): Curie-Weiss temperature -9.2 K (high-temperature fit with temperature-independent term, measured at 0.1 T, magnetic susceptibility)."], "ground_state": {"method": "r²SCAN+U", "program": "dft", "energy_above_hull_meV_per_atom": 0, "magnetic_order": "antiferromagnetic"}, "notes_on_the_results": {"notes": ["They are fitted to E = −Σ J e·e over pairs of unit vectors, so a positive J favours parallel spins. There are 7 couplings, out to 8.9 Å, which take in those of longer bonds. Of the couplings, 1 is too small to tell from none, and taken as none. The fit misses the energies by 0.00 meV per spin, where those energies span 1.6 meV per spin.", "All of one atom's couplings add up to: V +1.60 meV. In such a sum each counts as positive where it favours this order. In the model, parallel spins lie 1.6 meV per spin above this order, with the structure held.", "In the model this order is stable against every small turn, so no spiral, canting or other order lies lower.", "In a classical Monte Carlo (UppASD) it orders at 0.60 K, against 6.2 K in mean field. Its couplings of over a twentieth of the strongest join the spins only into chains. The Monte Carlo's figure then rests on what little holds the order together, and on the shape of the sample that was simulated, so it isn't given as a value. Whether and where the real crystal orders would also depend on quantum fluctuations and on the anisotropy, which is left out.", "The magnons are from linear spin-wave theory without anisotropy. The long waves' speed in the slowest direction couldn't be settled."]}, "run_times": {"this_property": ["r²SCAN+U single point, 14 runs (44 atoms, spin-polarised): from 12 s (18 k-points) to 30 s (24 k-points) on 16 vCPUs (AMD EPYC), summing to 4.0 min.", "r²SCAN+U single point, 2 runs (22 atoms, 36 k-points, spin-polarised): 24 to 34 s each on 4 vCPUs (AMD EPYC).", "UppASD, classical Heisenberg Monte Carlo temperature scan with the model's ground state and spin waves (4 spins and 36 couplings per cell, supercells of some thousands of spins): 13 s on 16 vCPUs (Intel Xeon).", "Together these used 71 vCPU-minutes."]}}